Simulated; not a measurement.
{"formula": "CaPd3P2", "space_group": "C2/m", "property": "Bader charges", "method": {"name": "r²SCAN, with Bader's analysis of the density", "program": "our DFT code", "known_error": "In our tests on over 100 crystals, our DFT code's and VASP's mean charges of an element differed by 0.01 e in the median, and by about 0.3 e at most, in perchlorates, where our DFT code's match a calculation with all the electrons."}, "notes": ["Sites are numbered by element in the order of the structure's list, and are given only where an element's atoms differ by 0.05 e or more.", "A Bader charge is not an oxidation state: in a salt it's usually smaller, and in an alloy it also counts how the atoms share the space.", "Our own script averages the atoms' charges, and gives any maximum of the density on a bond between two like atoms of a non-metal or metalloid to those atoms.", "Electrons between the atoms, as in an electride, count as an atom's unless the density has a maximum there."], "values": {"mean_charges_e": {"Ca": 1.44, "Pd": -0.2, "P": -0.43}, "charges_of_unlike_sites_e": {"P1": -0.34, "P2": -0.29, "P3": -0.65}, "mean_basin_volumes_Å3": {"Ca": 12.9, "Pd": 17.3, "P": 17.3}}, "structure": {"cell": {"a": 16.418, "b": 3.9, "c": 9.841, "beta": 108.85}, "sites": [["Ca", "2a", 0, 0, 0], ["Ca", "4i", 0.1489, 0, 0.6926], ["Pd", "2d", 0, 0.5, 0.5], ["Pd", "4i", 0.048, 0, 0.3223], ["Pd", "4i", 0.2297, 0, 0.3912], ["Pd", "4i", 0.3198, 0, 0.0414], ["Pd", "4i", 0.3669, 0, 0.7972], ["P", "4i", 0.2036, 0, 0.1354], ["P", "4i", 0.3671, 0, 0.552], ["P", "4i", 0.4601, 0, 0.2239]], "relaxed_in": "r²SCAN", "starting_structure": "a calculated one from the Alexandria database"}, "ground_state": {"method": "r²SCAN", "program": "our DFT code", "energy_above_hull_meV_per_atom": 12, "magnetic_order": "none"}, "run_times": {"this_property": ["Our DFT code, r²SCAN single point with Bader charges (18 atoms, 375 k-points): 35 s on 16 vCPUs (AMD EPYC)."]}}